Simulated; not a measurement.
{"formula": "Mg2BeCl6", "space_group": "C2/c", "property": "spin–orbit splittings at the band edges", "method": {"name": "r²SCAN with spin–orbit coupling", "program": "dft", "known_error": "In our tests on 11 semiconductors with no atom heavier than tellurium, r²SCAN's split-off energies were typically 5% under the measured ones (in Carrier and Wei, arXiv:cond-mat/0403409), while its gaps are usually too narrow, and its spin splittings have had only one test against measurement (Sakano et al., arXiv:1205.3005)."}, "notes": ["The bands, and so the gap, were made self-consistent with spin–orbit coupling, with no atom moved.", "The crystal has an inversion, which with time reversal keeps every level twofold, so no band's spins are split.", "Coordinates of k are in the reciprocal axes of the conventional cell.", "The remaining notes are on the crystal's structure and ground state.", "The gap of a halide in r²SCAN+rVV10 is typically 25 to 35% too narrow, by our tests."], "caution": "The crystal's structure or ground state is in some doubt; see the notes after the results.", "values": {"r²SCAN_gap_without_the_coupling_eV": 6.12, "r²SCAN_gap_with_the_coupling_eV": 6.12, "valence_top_at": "near k = (0.71, 0, −0.46)", "conduction_bottom_at": "Γ", "valence_spin_splitting_meV": 0, "valence_spin_splitting_coefficient_α_eV_Å": 0, "conduction_spin_splitting_meV": 0, "conduction_spin_splitting_coefficient_α_eV_Å": 0}, "structure": {"cell": {"a": 12.875, "b": 13.299, "c": 5.889, "beta": 119.4}, "sites": [["Mg", "8f", 0.2076, 0.0907, 0.3997], ["Be", "4e", 0, 0.315, 0.25], ["Cl", "8f", 0.1027, 0.4005, 0.5677], ["Cl", "8f", 0.109, 0.236, 0.1565], ["Cl", "8f", 0.1505, 0.0726, 0.7185]], "relaxed_in": "r²SCAN+rVV10", "starting_structure": "a calculated one from the Alexandria database"}, "ground_state": {"method": "r²SCAN+rVV10", "program": "dft", "energy_above_hull_meV_per_atom": 94, "magnetic_order": "none"}, "notes_on_the_results": {"notes": ["Without the coupling, neither edge is a threefold level that lies clear of the other bands, so no split-off energy is given.", "The remaining notes are on the crystal's structure and ground state.", "The crystal's relaxation moved far from the starting structure."]}, "run_times": {"this_property": ["r²SCAN single point (18 atoms, 24 k-points): 11 s on 4 vCPUs (Intel Xeon).", "r²SCAN single point (18 atoms, 90 k-points): 8 s on 16 vCPUs (Intel Xeon).", "r²SCAN single point with band energies, 2 runs (18 atoms, 24 k-points): 7 s (bands at 65 k-points) and 13 s (bands at 22 k-points) on 16 vCPUs (Intel Xeon).", "r²SCAN single point with band energies (18 atoms, 24 k-points, bands at 17 k-points): 19 s on 4 vCPUs (Intel Xeon).", "r²SCAN+SOC single point with band energies (18 atoms, 24 k-points, with a search for the band edges over many further k-points): 24 s on 16 vCPUs (Intel Xeon).", "Together these used 16 vCPU-minutes."]}}